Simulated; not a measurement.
{"formula": "Sc2GeS4", "space_group": "Pnma", "property": "Seebeck coefficient against doping and temperature", "of": {"carriers": "holes"}, "method": {"name": "Boltzmann equation at a constant relaxation time, on HSE06's bands with spin–orbit coupling, as our own script fitted them to its levels and r²SCAN's", "program": "The DFT code and BoltzTraP2 26.3.1", "known_error": "In our only tests with gaps over 1 eV in r²SCAN, on three oxides and TiCoSb, whose gaps reach 2.2 eV, it fell short of all 14 measured coefficients, typically by a third. Our checks add no k-points between the lines that a note describes, so a value can occasionally be off by several times what they show, above all where many bands cross near an edge, as in a supercell."}, "notes": ["Each mass is that of one parabolic band with as many holes and the same conductivity or Seebeck coefficient.", "The values without an axis are for grains of all orientations side by side.", "While one sign of carrier conducts, the coefficient depends on how the relaxation time changes with energy, and not on its length. The second set of values has scattering in proportion to the density of states, which in doped crystals missed measurements by more, nearly always falling short, and sometimes had the wrong sign.", "The highest power factor is sought among the dopings of 10¹⁷ to 10²¹ per cm³ that give the coefficient the carriers' own sign, and leave the Fermi level within 0.5 eV of the gap.", "Doping only moves the Fermi level in the static crystal's bands, which is crude at 10²¹ per cm³. Phonon drag and polarons are left out, and whether the crystal can be so doped or so heated isn't calculated.", "The remaining notes are on the crystal's structure and ground state.", "The gap in r²SCAN is typically 20 to 30% too narrow, by our tests."], "structure": {"cell": {"a": 11.869, "b": 3.719, "c": 13.451}, "sites": [["Sc", "4c", 0.0797, 0.25, 0.1195], ["Sc", "4c", 0.0823, 0.25, 0.5863], ["Ge", "4c", 0.3055, 0.25, 0.329], ["S", "4c", 0.0827, 0.25, 0.9255], ["S", "4c", 0.2884, 0.25, 0.6644], ["S", "4c", 0.3784, 0.25, 0.9667], ["S", "4c", 0.4631, 0.25, 0.2204]], "relaxed_in": "r²SCAN", "starting_structure": "a calculated one from the Alexandria database"}, "values": {"net_doping_per_cm3": [1e+18, 1e+19, 1e+20, 1e+21], "seebeck_coefficient_microvolt_per_K": {"300 K": [427, 236, 88, 26], "600 K": [536, 341, 167, 66], "900 K": [611, 414, 229, 100]}, "seebeck_coefficient_with_scattering_by_density_of_states_microvolt_per_K": {"300 K": [365, 176, 29, 29], "600 K": [458, 262, 84, 25], "900 K": [522, 325, 138, 37]}, "seebeck_coefficient_by_axis_microvolt_per_K": {"a": {"300 K": [409, 218, 64, 3], "600 K": [504, 308, 132, 75], "900 K": [579, 382, 200, 122]}, "b": {"300 K": [431, 240, 94, 36], "600 K": [547, 352, 179, 68], "900 K": [623, 426, 241, 101]}, "c": {"300 K": [426, 235, 86, null], "600 K": [528, 332, 154, null], "900 K": [596, 398, 212, null]}}, "conductivity_over_relaxation_time_1e18_per_ohm_m_s": {"300 K": [0.051, 0.5, 4.0, 17], "600 K": [0.038, 0.38, 3.2, 17], "900 K": [0.029, 0.29, 2.6, 16]}, "conductivity_over_relaxation_time_by_axis_1e18_per_ohm_m_s": {"a": {"300 K": [0.018, 0.17, 1.1, 2.1], "600 K": [0.011, 0.11, 0.81, 2.6], "900 K": [0.0072, 0.071, 0.59, 3.0]}, "b": {"300 K": [0.082, 0.8, 6.8, 37], "600 K": [0.065, 0.64, 5.7, 35], "900 K": [0.052, 0.51, 4.8, 34]}, "c": {"300 K": [0.052, 0.51, 4.1, null], "600 K": [0.039, 0.38, 3.2, null], "900 K": [0.027, 0.27, 2.4, null]}}, "undoped_seebeck_coefficient_microvolt_per_K": {"900 K": null}, "undoped_seebeck_coefficient_with_scattering_by_density_of_states_microvolt_per_K": {"900 K": 599}, "undoped_seebeck_coefficient_by_axis_microvolt_per_K": {"a": {"900 K": -689}, "b": {"900 K": 55}, "c": {"900 K": null}}, "undoped_conductivity_over_relaxation_time_1e18_per_ohm_m_s": {"900 K": 5.4e-05}, "undoped_conductivity_over_relaxation_time_by_axis_1e18_per_ohm_m_s": {"a": {"900 K": 2.9e-05}, "b": {"900 K": 9.2e-05}, "c": {"900 K": 4.1e-05}}, "undoped_carriers_of_each_sign_per_cm3": {"900 K": 960000000000000.0}, "fermi_level_below_the_valence_band_top_eV": {"300 K": [-0.06, 0.0, 0.11, 0.3], "600 K": [-0.19, -0.07, 0.07, 0.3], "900 K": [-0.36, -0.18, 0.01, 0.28]}, "conductivity_mass_in_electron_masses": {"300 K": [0.56, 0.57, 0.7, 1.7], "600 K": [0.73, 0.75, 0.88, 1.7], "900 K": [0.98, 0.99, 1.1, 1.7]}, "seebeck_mass_in_electron_masses": {"300 K": [0.59, 0.6, 0.67, 0.88], "600 K": [0.7, 0.71, 0.77, 1.1], "900 K": [0.83, 0.83, 0.88, 1.2]}, "highest_power_factor_over_relaxation_time_1e10_W_per_m_K2_s": {"300 K": 3.5, "600 K": 9.1, "900 K": null}, "doping_at_that_power_factor_per_cm3": {"300 K": 4e+19, "600 K": 2e+20, "900 K": null}, "seebeck_coefficient_at_that_power_factor_microvolt_per_K": {"300 K": 138, "600 K": 140, "900 K": null}, "gap_of_these_bands_eV": 1.88}, "ground_state": {"method": "r²SCAN", "program": "dft", "energy_above_hull_meV_per_atom": 78, "magnetic_order": "none"}, "notes_on_the_results": {"notes": ["The bands are r²SCAN's, corrected by a fit to HSE06's own levels at 34 k-points. Near the edges the fit misses a point that is left out of it by about 4 meV, on average.", "The bands have a gap of 1.88 eV, against a gap of 1.37 eV in r²SCAN with spin–orbit coupling.", "The sums count the calculated bands' states within 1.2 eV of the band edges, with BoltzTraP2's limit on the Fermi function's argument (fd._FD_XMAX) set to 60. For the second set, our script finds the mean squared velocity at each energy in bins of 0.005 meV, on up to eight randomly shifted k-meshes.", "BoltzTraP2 interpolated the bands from 504 k-points that symmetry leaves distinct, and misses further points near the edges by about 2 meV. The crystal's lattice planes lie up to 13.5 Å apart, so each k-point near a band edge was put on a line of 16 across the zone, at right angles to those planes. As a check, the sums were repeated with lines of half as many, and with a Fourier series that is smoother from one line to the next, each time with other random shifts. That changes the given tables of Seebeck coefficients and conductivities by 5% or less, with a coefficient's size taken as at least 86 μV/K and at most 500. Any that it changes by over 5%, or doesn't give, is null, as is an axis's coefficient wherever its conductivity is. So is any mass or power factor that rests on one, or itself changes by over 10%, or whose best doping isn't settled.", "The undoped values hang on the gap, and the coefficient above all on the assumption that electrons and holes have the same relaxation time. At 900 K they hold only for a perfect crystal, since a real one's defects can outnumber so few carriers. At 300 and 600 K so few carriers cross the gap that they aren't given."]}, "run_times": {"this_property": ["r²SCAN+SOC single point with band energies, 6 runs (28 atoms, 20 k-points): from 17 s (bands at 9 k-points) to 1.9 min (bands at 44 k-points) on 16 vCPUs, summing to 4.5 min.", "Gaussian-process model of a hybrid's correction to the bands, 3 runs: 1 to 2 s each on 4 vCPUs, summing to 5 s.", "HSE06+SOC single point with band energies, 4 runs (28 atoms, 6 k-points, light settings): from 89 s (bands at 6 k-points) to 4.0 min (bands at 9 k-points) on 32 vCPUs, summing to 9.7 min.", "r²SCAN+SOC single point with band energies, 7 runs (28 atoms, 20 k-points, bands at 57 k-points): 75 s to 5.5 min each on 16 vCPUs (Intel Xeon), summing to 19 min.", "BoltzTraP2, band interpolation and Boltzmann transport, 3 runs (28 atoms, 19 bands): from 12 s (272 irreducible k-points) to 16 s (504 irreducible k-points) on 4 vCPUs (AMD EPYC), summing to 43 s.", "Together these used 11 vCPU-hours."]}}